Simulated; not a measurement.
{"film": "amorphous SiOCN with 11% H", "gas": "He", "method": "Plane-wave PAW DFT in VASP 6.6.1, at Γ, in fixed periodic cells with one neutral molecule or atom of the gas. The learned potential PET-MAD-S 1.6, with D3, proposed the sites and paths, and chose the optimiser's steps. Any structure here was then relaxed on r²SCAN+rVV10's own forces, with a cutoff of 400 eV and VASP's standard PAW datasets for most non-metals. Those settings also gave the vibrations, and leave multiple bonds such as N₂'s about 1% too long. Energies are single points at those structures, with more accurate datasets and a cutoff of 600 eV, in r²SCAN+rVV10, rev-vdW-DF2, PBE0-D3(BJ) and r²SCAN. The last lacks long-range dispersion, and any of them may prefer another site or path than the first's. Spin is assumed to be absent. Energies have no zero-point or thermal term, unless they say so.", "cells": "The film is modelled by 5 periodic cells, with no surface, which were chosen from 12 for a low energy and a wide gap. Each was built from chosen groups, with no dangling bond, by Wooten, Winer and Weaire's bond switching on our own rough springs, at a chosen 2.25 g/cm³, so its chemistry is assumed, and a deposited film has more defects. The learned potential PET-MAD-S 1.6 then relaxed each, with or without a brief anneal, and kept whichever of 40 or more local disturbances lowered it, and r²SCAN+rVV10 relaxed it to zero stress. This case tried 5 of them, with their atoms relaxed again in VASP.", "check_against_measurements": "This case has no verdict of its own. r²SCAN+rVV10's medians, with zero-point energy, were compared with measurements by marks that were set beforehand. Plain, melt-quenched amorphous SiO₂ passes, against silica glass. For He, Ne, H₂, O₂, Ar and N₂ the barriers to diffusion are off by 0.11 eV (14%) on average, and the permeabilities, at 200 to 1,000 °C, by a factor of 5. With Kr too, the permeabilities' activation energies are off by 0.16 eV (19%). Ar's barriers are too high, and O₂'s and N₂'s too low. SiO₂ of ordinary density that was built by bond switching is too open: its permeabilities are about 30 times too high, and their activation energies just miss their mark of 25%. A looser set of four barriers to diffusion, whose real films may differ from these cells, is off by 44%, and misses its mark of 35%. He's in amorphous ZrSiO₄ is within 1%, and water's is too low by under 10% in SiO₂ and by about a quarter in porous SiCOH, but H₂'s in hydrogenated carbon is six times too high. Against membranes that probably have pores or defects, with no mark, the activation energies of He and H₂ in SiC:H are six to eight times too high, and in the most methylated SiCOH, He's is about 20% too high and CO₂'s a third of the measured one. So a deposited film may pass a gas far more easily than these cells do.", "known_errors": "These are of the barrier to permeation in r²SCAN+rVV10, with percentages of the values' mean size. A case's cells scatter by 0.42 eV (37%) on average, as a standard deviation, so a median of five is itself rough. In cells of 22 films, nearly all of light elements, eight k-points or single points in a second code (our DFT code) each moved it by under 0.01 eV (under 1%) on average. Relaxing at the final settings moved it by 0.02 eV (1%), mostly through one cell that fell by a fifth. In the learned potential, eight copies of the cell with one molecule lowered it by 0.04 eV (3%) on average, and by up to 0.12 eV, in the 20 that converged. A harder search from another seed gave the same value, to 0.03 eV, in 24 of 28 cells, a lower one in two, a higher one in one, and no path in one. ", "film_alone": {"atoms_in_a_cell": {"Si": 40, "O": 40, "N": 18, "C": 10, "H": 14}, "density_g_per_cm3": 2.34, "median_gap_at_Γ_eV": {"r²SCAN+rVV10": 4.68, "rev-vdW-DF2": 4.05, "PBE0-D3(BJ)": 6.46, "r²SCAN": 4.78}}, "definitions": "A cell's path is the lowest that was found on which the gas can go on without end, in any one direction, through the periodic film. A window is a narrow place between two voids, and a top is a maximum of the energy along a path. The barrier to permeation is the highest top's energy minus the free gas's, and is negative where the whole path lies below that. The barrier to diffusion is that top's energy minus the cell's lowest site's, for a gas that has come to equilibrium among the sites. The gas has to stay whole, with no new covalent bond, though it may bind to a metal's ion, and H₂O, NH₃, HF and H₂ to any cation. Nothing here includes pinholes, cracks, grain boundaries, pores wider than a cell or transport after a reaction, any of which can carry far more in a real film. The potential searched the windows, dropping any hop in which the gas reacts, and it alone shows that a path joins up. DFT converged those of its tops that could be the highest, and their rivals, and then relaxed to both sides of the highest. A ring is a loop of the film's bonds at that top. The gas is followed in straight lines from the top to the minima on both sides, and may cross the smallest ring well before or after the top, which counts only if that ring is still whole. A larger ring is also named if one was found around the gas at the top. A top's lowest vibration is taken for the one along the path, and is left out. The gas's vibrations are harmonic, with the film held. One whose force constant is negative or under 0.05 eV/Å² is listed as soft, and is raised to that wherever it's used. The film's strain energy is that of its atoms as they stand, with the gas taken away, minus the relaxed film's. Two of the film's atoms count as bonded up to 0.33 Å beyond their covalent radii's sum, but not a metal to a metal, Si or Ge, nor two cations that only share an edge. A bond is listed as broken or made only if their distance also changes by more than 0.5 Å.", "cells_with_a_value": 5, "median_barrier_to_permeation_eV": {"r²SCAN+rVV10": 0.22, "rev-vdW-DF2": 0.26, "PBE0-D3(BJ)": 0.17, "r²SCAN": 0.26}, "methods_with_dispersion_agree_on_that": {"on_the_sign": true, "spread_eV": 0.09, "as_a_percent_of_r²SCAN+rVV10's": 41}, "median_barrier_to_diffusion_eV": {"r²SCAN+rVV10": 0.26, "rev-vdW-DF2": 0.32, "PBE0-D3(BJ)": 0.23, "r²SCAN": 0.26}, "r²SCAN+rVV10's_medians_with_the_gas's_zero-point_energy_eV": {"permeation": 0.26, "diffusion": 0.29}, "rough_permeability": {"about": "By transition-state theory at each cell's highest top alone: (kT/h) × (q_top/q_gas) × exp(−E/kT) × L²/(3V) ÷ RT. E is the barrier to permeation with no zero-point energy, L the path's repeat and V the cell's volume. q_top is the partition function of the gas's vibrations there, less the lowest, and q_gas the free ideal gas's in a unit volume, both from the bottoms of their wells. Every method takes r²SCAN+rVV10's vibrations. For a dilute gas, the flux through a film is this times the difference in pressure, divided by the thickness. It leaves out other paths and tops, tunnelling, the film's own motion and any change in the film on heating. It's therefore uncertain by a power of ten at best, and by many where the barrier is high, the film is cold or the cells differ.", "median_log10_of_mol_per_m_s_Pa": {"25 °C": {"r²SCAN+rVV10": -17.2, "rev-vdW-DF2": -17.8, "PBE0-D3(BJ)": -16.4, "r²SCAN": -17.8}, "200 °C": {"r²SCAN+rVV10": -15.7, "rev-vdW-DF2": -16.1, "PBE0-D3(BJ)": -15.2, "r²SCAN": -16.1}, "400 °C": {"r²SCAN+rVV10": -14.9, "rev-vdW-DF2": -15.2, "PBE0-D3(BJ)": -14.5, "r²SCAN": -15.2}}, "r²SCAN+rVV10's_in_each_cell": {"25 °C": [-14.0, -17.2, -18.2, -13.4, -24.4], "200 °C": [-13.5, -15.7, -16.2, -13.1, -20.3], "400 °C": [-13.3, -14.9, -15.2, -13.0, -18.2]}}, "by_cell": {"cell 1": {"search": "The potential tried 71 windows and relaxed 19 hops among 27 sites, in 3,729 force calls. The path repeats after 11.7 Å. DFT was run at 6 of its 7 tops, and at 0 of rival paths.", "highest_top": {"energy_above_the_free_gas_eV": {"r²SCAN+rVV10": 0.05, "rev-vdW-DF2": 0.05, "PBE0-D3(BJ)": 0.04, "r²SCAN": 0.09}, "r²SCAN+rVV10": {"zero-point_energy_above_the_free_gas's_eV": 0.03, "gas's_wavenumbers_per_cm": [220, 230], "nearest_contacts_Å": "He···H 2.19, He···O 2.57, He···O 2.69, He···H 2.87, He···C 2.91, He···O 2.98", "gas's_Bader_charge": -0.01, "from_its_centre_to_the_untouched_film's_nearest_atom_Å": 2.13, "film's_largest_move_Å": "H 0.07", "film's_strain_energy_eV": 0.0, "film's_bonds_changed": "none", "film's_atoms_within_4_Å_of_that_centre": "H -1.51 -0.86 -1.33; O 0.66 -1.04 2.25; O 1.22 2.02 -1.30; H -0.39 -2.09 -1.94; C -1.44 -1.91 -1.66; O -1.34 2.53 -0.84; Si 0.19 3.01 -0.49; N 0.68 2.79 1.14; O -0.68 -2.92 1.03; Si -1.81 -2.96 -0.14; Si -0.01 -2.54 2.45; H 0.80 0.10 -3.50; Si 1.91 -0.46 3.11; H 0.07 3.27 1.80; H -1.55 1.83 2.96; Si 2.21 2.52 1.91; O -3.08 -2.26 0.69; Si 2.24 1.88 -2.59; N 2.70 1.02 2.68"}}, "barrier_to_diffusion_eV": {"r²SCAN+rVV10": 0.09, "rev-vdW-DF2": 0.12, "PBE0-D3(BJ)": 0.09, "r²SCAN": 0.09}, "the_step_across_that_top_in_r²SCAN+rVV10": {"gas's_move_Å": 5.1, "film's_largest_move_Å": 0.0, "smallest_ring_found_that_the_gas_passes_through": "Si₈CN₂O₅", "top_above_the_minima_on_its_two_sides,_at_the_relaxations'_settings_eV": [0.08, 0.08]}}, "cell 2": {"search": "The potential tried 72 windows and relaxed 18 hops among 29 sites, in 6,518 force calls. The path repeats after 11.4 Å. DFT was run at 2 of its 5 tops, and at 1 of rival paths.", "highest_top": {"energy_above_the_free_gas_eV": {"r²SCAN+rVV10": 0.22, "rev-vdW-DF2": 0.26, "PBE0-D3(BJ)": 0.17, "r²SCAN": 0.26}, "r²SCAN+rVV10": {"it_is": "a converged saddle", "zero-point_energy_above_the_free_gas's_eV": 0.04, "gas's_wavenumbers_per_cm": [250, 410], "nearest_contacts_Å": "He···H 1.85, He···H 1.94, He···H 2.49, He···N 2.52, He···N 2.59, He···H 2.60", "gas's_Bader_charge": -0.02, "from_its_centre_to_the_untouched_film's_nearest_atom_Å": 1.66, "film's_largest_move_Å": "H 0.25", "film's_strain_energy_eV": 0.03, "film's_bonds_changed": "none", "film's_atoms_within_4_Å_of_that_centre": "H -1.37 -1.18 0.39; H 0.50 1.39 -1.26; H 1.02 1.04 2.02; N 1.35 1.18 -1.77; N 0.27 0.56 2.51; H 1.48 -1.42 -1.60; N -1.56 -2.14 0.11; O -0.35 -2.11 2.35; Si 0.57 -1.04 3.09; O 2.07 2.72 0.20; N -1.73 -1.45 -2.66; C 1.35 -2.21 -2.34; Si -0.81 -3.19 1.26; H 1.42 -3.29 0.31; Si -2.46 -2.32 -1.32; Si 2.64 2.21 -1.24; Si 1.18 1.02 -3.45; Si -0.13 -1.77 -3.37; H 1.22 -3.16 -1.80; Si -0.80 1.52 3.45; O 2.11 -1.51 2.89"}}, "barrier_to_diffusion_eV": {"r²SCAN+rVV10": 0.26, "rev-vdW-DF2": 0.32, "PBE0-D3(BJ)": 0.23, "r²SCAN": 0.26}, "the_step_across_that_top_in_r²SCAN+rVV10": {"gas's_move_Å": 5.5, "film's_largest_move_Å": 0.0, "smallest_ring_found_that_the_gas_passes_through": "Si₉N₆O₃", "top_above_the_minima_on_its_two_sides,_at_the_relaxations'_settings_eV": [0.26, 0.23]}}, "cell 3": {"search": "The potential tried 72 windows and relaxed 24 hops among 20 sites, in 6,176 force calls. The path repeats after 11.6 Å. DFT was run at 1 of its 5 tops, and at 2 of rival paths.", "highest_top": {"energy_above_the_free_gas_eV": {"r²SCAN+rVV10": 0.29, "rev-vdW-DF2": 0.33, "PBE0-D3(BJ)": 0.25, "r²SCAN": 0.34}, "r²SCAN+rVV10": {"it_is": "a converged saddle", "zero-point_energy_above_the_free_gas's_eV": 0.04, "gas's_wavenumbers_per_cm": [140, 460], "nearest_contacts_Å": "He···H 2.19, He···O 2.35, He···N 2.46, He···H 2.66, He···H 2.76, He···Si 2.77", "gas's_Bader_charge": -0.02, "from_its_centre_to_the_untouched_film's_nearest_atom_Å": 2.14, "film's_largest_move_Å": "H 0.54", "film's_strain_energy_eV": 0.09, "film's_bonds_changed": "none", "film's_atoms_within_4_Å_of_that_centre": "H 0.38 0.23 -2.15; O 2.11 -0.98 0.30; N -2.35 0.74 -0.01; H 0.31 0.39 2.61; H -2.28 1.30 -0.85; Si 2.46 0.38 1.22; O -2.14 -1.32 -1.52; C 0.89 1.07 -2.62; Si -2.16 1.55 1.44; Si -3.01 -0.81 -0.27; O 1.21 -1.87 -2.20; C 1.35 0.67 2.83; Si 2.28 -2.08 -0.93; N 2.79 1.62 0.01; H 0.19 1.92 -2.61; O -0.92 2.42 2.03; Si 2.37 1.72 -1.74; N -2.81 -1.75 1.14; O -2.50 0.46 2.61; H 1.73 -0.20 3.40"}}, "barrier_to_diffusion_eV": {"r²SCAN+rVV10": 0.33, "rev-vdW-DF2": 0.39, "PBE0-D3(BJ)": 0.3, "r²SCAN": 0.34}, "the_step_across_that_top_in_r²SCAN+rVV10": {"gas's_move_Å": 8.1, "film's_largest_move_Å": 0.0, "smallest_ring_found_that_the_gas_passes_through": "Si₈C₂NO₅", "top_above_the_minima_on_its_two_sides,_at_the_relaxations'_settings_eV": [0.31, 0.33]}}, "cell 4": {"search": "The potential tried 73 windows and relaxed 28 hops among 29 sites, in 3,797 force calls. The path repeats after 11.8 Å. DFT was run at 9 of its 9 tops, and at 3 of rival paths.", "highest_top": {"energy_above_the_free_gas_eV": {"r²SCAN+rVV10": 0.02, "rev-vdW-DF2": 0.03, "PBE0-D3(BJ)": 0.0, "r²SCAN": 0.06}, "r²SCAN+rVV10": {"it_is": "a converged saddle", "zero-point_energy_above_the_free_gas's_eV": 0.03, "gas's_wavenumbers_per_cm": [180, 220], "nearest_contacts_Å": "He···H 2.28, He···O 2.65, He···O 2.71, He···O 2.96, He···C 3.00, He···Si 3.03", "gas's_Bader_charge": -0.01, "from_its_centre_to_the_untouched_film's_nearest_atom_Å": 2.25, "film's_largest_move_Å": "H 0.03", "film's_strain_energy_eV": 0.0, "film's_bonds_changed": "none", "film's_atoms_within_4_Å_of_that_centre": "H 2.24 0.39 0.21; O -1.27 -2.27 -0.52; O -1.51 2.23 0.23; O 0.96 2.79 -0.16; C 2.90 -0.32 0.70; Si -0.50 2.85 -0.89; H 2.58 -0.43 1.74; O -0.36 2.14 -2.39; O -2.72 -1.38 1.31; Si -0.12 -3.40 -0.26; Si -2.84 -1.88 -0.25; N 1.61 -3.05 -0.04; Si 3.03 -1.97 -0.10; O -3.47 -0.82 -1.31; H -2.93 1.13 2.44"}}, "barrier_to_diffusion_eV": {"r²SCAN+rVV10": 0.06, "rev-vdW-DF2": 0.08, "PBE0-D3(BJ)": 0.05, "r²SCAN": 0.06}, "the_step_across_that_top_in_r²SCAN+rVV10": {"gas's_move_Å": 6.5, "film's_largest_move_Å": 0.0, "smallest_ring_found_that_the_gas_passes_through": "Si₁₁C₂N₂O₇", "top_above_the_minima_on_its_two_sides,_at_the_relaxations'_settings_eV": [0.06, 0.05]}}, "cell 5": {"search": "The potential tried 71 windows and relaxed 11 hops among 32 sites, in 5,382 force calls. The path repeats after 11.4 Å. DFT was run at 1 of its 4 tops, and at 0 of rival paths.", "highest_top": {"energy_above_the_free_gas_eV": {"r²SCAN+rVV10": 0.62, "rev-vdW-DF2": 0.68, "PBE0-D3(BJ)": 0.62, "r²SCAN": 0.68}, "r²SCAN+rVV10": {"it_is": "a converged saddle", "zero-point_energy_above_the_free_gas's_eV": 0.06, "gas's_wavenumbers_per_cm": [340, 620], "nearest_contacts_Å": "He···O 2.18, He···O 2.23, He···O 2.23, He···O 2.42, He···Si 2.67, He···Si 2.74", "gas's_Bader_charge": -0.02, "from_its_centre_to_the_untouched_film's_nearest_atom_Å": 1.76, "film's_largest_move_Å": "H 1.09", "film's_strain_energy_eV": 0.2, "film's_bonds_changed": "none", "film's_atoms_within_4_Å_of_that_centre": "O 0.76 2.01 -0.33; O -1.34 -1.55 0.89; O 1.13 -1.92 -0.12; O -1.86 1.37 -0.75; Si -0.16 -2.60 0.57; Si -0.69 2.50 -0.87; O 2.78 0.23 0.36; Si 2.33 1.70 -0.21; Si -2.81 -1.12 1.39; Si -3.33 1.42 -0.01; Si 2.49 -2.62 -0.69; N -3.68 -0.23 0.22; O -0.65 -3.62 -0.61; O -1.19 3.53 0.28; O -0.36 2.64 2.73; O -2.64 -0.22 2.75; O 2.88 1.85 -1.73"}}, "barrier_to_diffusion_eV": {"r²SCAN+rVV10": 0.66, "rev-vdW-DF2": 0.74, "PBE0-D3(BJ)": 0.66, "r²SCAN": 0.68}, "the_step_across_that_top_in_r²SCAN+rVV10": {"gas's_move_Å": 6.1, "film's_largest_move_Å": 0.0, "smallest_ring_found_that_the_gas_passes_through": "Si₇N₂O₅", "top_above_the_minima_on_its_two_sides,_at_the_relaxations'_settings_eV": [0.67, 0.66]}}}, "run_times": ["r²SCAN+rVV10 relaxation and vibrations of the free gas, in VASP (1 atoms): 45 s on 16 vCPUs (AMD EPYC).", "single points in r²SCAN+rVV10, then rev-vdW-DF2, then r²SCAN, then PBE0-D3(BJ), in VASP, 16 runs (1 to 123 atoms): 185 to 2,033 s each on 16 vCPUs (AMD EPYC, Intel Xeon).", "r²SCAN+rVV10 relaxation of the film alone, in VASP, 6 runs (122 atoms): 182 to 496 s each on 16 vCPUs (AMD EPYC, Intel Xeon).", "the search for sites and paths with the learned potential PET-MAD-S 1.6, 5 runs (123 atoms): 718 to 2,603 s each on 16 vCPUs (AMD EPYC).", "r²SCAN+rVV10 relaxation of the gas at a site, in VASP, 20 runs (123 atoms): 162 to 1,525 s each on 16 vCPUs (AMD EPYC, Intel Xeon).", "r²SCAN+rVV10 search for the saddle at a top, in VASP, 25 runs (123 atoms): 327 to 1,949 s each on 16 vCPUs (AMD EPYC, Intel Xeon).", "r²SCAN+rVV10 relaxations from both sides of the highest top, in VASP, 5 runs (123 atoms): 904 to 2,032 s each on 16 vCPUs (AMD EPYC, Intel Xeon).", "single points in r²SCAN+rVV10, in VASP, 10 runs (122 atoms): 236 to 557 s each on 16 vCPUs (AMD EPYC, Intel Xeon).", "r²SCAN+rVV10 vibrations of the gas in the held film, in VASP, 10 runs (123 atoms): 265 to 751 s each on 16 vCPUs (AMD EPYC, Intel Xeon)."]}